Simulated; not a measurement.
{"formula": "InGaO3", "space_group": "P6_3/mmc", "property": "point defect", "of": {"defect": "Ga vacancy"}, "method": {"name": "HSE06 supercell at one k-point, with the atoms relaxed from where r²SCAN left them after a search in PBEsol, and corrected for its size, with r²SCAN's changes of energy in a larger supercell of 190 atoms", "program": "VASP 6.6.1, with our DFT code for the band gap and the permittivities, and pydefect 0.10.1 for the correction", "known_error": "This sort of defect wasn't checked systematically, but donors' levels deeper than 0.1 eV were 0.3 eV from measured ones on average, and anion vacancies' 0.5 eV; those tests had no larger supercell and no relaxation in the hybrid."}, "notes": ["Charges from +3 to −3 were calculated, in a supercell of 90 atoms whose images lie 10.0 Å apart. There, at one mean-value k-point, away from Γ, VASP relaxed 50 defect structures with PBEsol, and then, with r²SCAN, the best at each charge that the defect held. A relaxation stops, often at its first step in the second functional, once it is predicted to gain under 4 meV more in the first or 8 meV in the second, and that gain is counted. One that runs out of steps may have up to 50 meV left. The size correction (after Kumagai and Oba) uses a static permittivity of 9.6 to 16.1 by axis.", "Each charge's spin was chosen at a k-point that splits degenerate levels, and in PBEsol unless another came close there, so a higher one may be the true one. Only the nearest neighbours are listed, so longer bonds may be left out.", "The remaining notes are on the crystal's structure and ground state.", "The gap of an oxide of Zn, Cd, In or tetravalent Sn in r²SCAN is often half the real one."], "caution": "Some of these results are doubtful; see the notes after them.", "values": {"host_band_gap_eV": 3.28, "stable_charges": [3, 1, 0, -2, -3], "further_charges_may_be_stable": true, "transition_levels": [{"charges": "+3/+1", "above_valence_band_eV": 0.77, "below_conduction_band_eV": 2.51}, {"charges": "+1/0", "above_valence_band_eV": 1.75, "below_conduction_band_eV": 1.52}, {"charges": "0/-2", "above_valence_band_eV": 1.89, "below_conduction_band_eV": 1.38}, {"charges": "-2/-3", "above_valence_band_eV": 1.99, "below_conduction_band_eV": 1.29}]}, "structure": {"cell": {"a": 3.321, "c": 12.045}, "sites": [["In", "2a", 0, 0, 0], ["Ga", "2c", "1/3", "2/3", 0.25], ["O", "2b", 0, 0, 0.25], ["O", "4f", "1/3", "2/3", 0.0875]], "relaxed_in": "r²SCAN", "starting_structure": "a measured one from the Crystallography Open Database"}, "ground_state": {"method": "r²SCAN", "program": "our DFT code", "energy_above_hull_meV_per_atom": 0, "magnetic_order": "none"}, "notes_on_the_results": {"notes": ["VASP then relaxed the perfect cell and seven of the defect's structures in HSE06, on the same lattice. The perfect cell's atoms hardly moved. The valence-band top is the perfect cell's highest level, moved by r²SCAN's step from its k-point to the true top, and the gap of 3.3 eV is HSE06's by our DFT code.", "With r²SCAN, VASP also relaxed the states that are stable or nearly so in a larger supercell, of 190 atoms whose images lie 13.8 Å apart, and corrected them likewise. That changed their energies by 0.00 eV at +3, +0.06 eV at +2, +0.01 eV at +1, +0.11 eV at 0, 0.00 eV at −1, −0.06 eV at −2 and −0.17 eV at −3. HSE06 wasn't run in that cell, and its energies at those charges are given the same changes. A still larger cell might move a level by up to as much again, either way.", "As the Fermi level rises through the gap, the defect's charge goes from +3 to +1, then 0, then −2, then −3. (+3/+1) lies 0.77 eV above the valence-band top and 2.51 eV below the conduction-band bottom. It takes more than one electron at once, but there the charge +2 lies 0.09 eV higher, so near that a negative U isn't shown. (+1/0) lies 1.75 eV above the valence-band top and 1.52 eV below the conduction-band bottom. (0/−2) lies 1.89 eV above the valence-band top and 1.38 eV below the conduction-band bottom. It takes more than one electron at once (negative U), and there the charge −1 lies 0.19 eV higher. (−2/−3) lies 1.99 eV above the valence-band top and 1.29 eV below the conduction-band bottom.", "Counting from the valence-band top, the study from r²SCAN's energies, in the same gap, has (+3/+2) at 0.76 eV; (+2/+1) at 0.78 eV; (+1/0) at 1.60 eV; (0/−1) at 1.64 eV; (−1/−2) at 1.87 eV; (−2/−3) at 2.26 eV.", "At a charge of −3, its 5 nearest O (at first 1.92 to 1.96 Å away) move about 0.2 Å outwards. At a charge of −2, with one unpaired electron and 77% of the atoms' spin on one O, its 5 nearest O (at first 1.92 to 1.96 Å away) move about 0.2 Å outwards. At a charge of 0, with one unpaired electron and 91% of the atoms' spin on two O, one O atom nearby moves 1.3 Å, and then has 1 O at 1.32 Å. At a charge of +1, one O atom nearby moves 2.0 Å, into the empty site, and then has 2 O at 1.42 Å. At a charge of +3, with two unpaired electrons and 92% of the atoms' spin on four O, one O atom nearby moves 1.2 Å, and then has 1 O at 1.32 Å, while one other O atom moves 1.1 Å, and 4 atoms have between them formed 2 O–O bonds of 1.32 Å.", "The defect's own relaxation in HSE06 gained 0.13 eV at +3, 0.19 eV at +2, 0.06 eV at +1, 0.15 eV at 0, 0.15 eV at −1, 0.19 eV at −2 and 0.04 eV at −3.", "The following capture's numbers are only for information, and aren't settled, since one of its two states isn't counted as stable. At a charge of −2 the defect can capture a hole from the valence-band top, which frees 1.71 eV. The atoms then move, by 4.6 amu^½ Å in mass-weighted distance, and give 0.86 eV to phonons, so the emission peaks at 0.84 eV. Of that relaxation, 0.26 eV is the correction for the cell's size, mostly for the ions' polarisation beyond it. The motion and its forces are only those within the cell. By the forces that set off that motion, the phonons' mean energy is 43 meV, and so the Huang–Rhys factor is 20. That makes the band 0.46 eV wide at half its height in the cold, and 0.55 eV at 300 K. The two states' parabolas cross 0.21 eV up, which is the classical barrier to capture without light. Any error in HSE06's gap passes into these energies. This capture is at the level (−1/−2), 1.71 eV above the valence-band top and 1.57 eV below the conduction-band bottom. That isn't among the levels above, since the state at a charge of −1 misses being stable by 0.19 eV where it comes nearest. In that state, with two unpaired electrons and 76% of the atoms' spin on two O, its 5 nearest O (at first 1.92 to 1.96 Å away) move about 0.15 Å outwards.", "At a charge of −1 or above, the vacancy's holes can bond the anions around it in many ways. So further starting structures brought those anions together, or moved one towards the empty site. The most promising new structures, if any, were also relaxed in r²SCAN, and count where it finds them clearly lower. A still lower one isn't ruled out. Not every starting structure settled in the search for a distortion that traps a hole at a charge of −3, so a lower state at a charge of −2 may have been missed.", "In r²SCAN another spin lay about as low at a charge of +2 and −1. The hybrid wasn't run with that spin, so such a charge may be more stable than it seems here.", "HSE06 often makes so wide a gap too narrow, by a few tenths of an eV or, in the widest, by over 2 eV, so levels may lie further from one edge or both than is given, and one just inside the true gap may be missed."]}, "run_times": {"this_property": ["Our DFT code, r²SCAN single point (10 atoms, 98 k-points): 6 s on 4 vCPUs (Intel Xeon Platinum 8259CL).", "Our DFT code, HSE06 single point with band energies (10 atoms, 98 k-points, bands at 5 k-points): 22 s on 16 vCPUs (AMD EPYC).", "Our DFT code, r²SCAN single point with band energies (10 atoms, 243 k-points, bands at 4 k-points): 4 s on 4 vCPUs (AMD EPYC 9R05).", "Our DFT code, r²SCAN DFPT Γ-point phonons, permittivity and Born charges with their ground state (10 atoms, 192 k-points, further k-points of its own for the field's response): 4 s on one H100 GPU.", "pydefect, finite-size charge corrections, 77 runs: 2 to 5 s each on 4 vCPUs, summing to 3.2 min.", "Its runs, timed or not, include those on the perfect crystal, and the semilocal search for the defect's structures."]}}